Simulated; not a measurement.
{"formula": "Ba2CaAg3Sb4", "space_group": "P-4m2", "property": "electric field gradients and quadrupole couplings", "method": {"name": "r²SCAN+rVV10", "program": "dft", "known_error": "In our tests on 74 crystals, 83 quadrupole couplings of various elements lay typically 10% from the measured ones, and within 25% four times in five, though small ones can be far off."}, "notes": ["The gradients are for atoms at rest. Vzz is the tensor's principal value of largest size. A coupling is the size of eQVzz/h, for the isotope's tabulated quadrupole moment Q (Stone, IAEA, INDC(NDS)-0833, 2021). A site's number counts its element's sites in the structure's order.", "Spin–orbit coupling is left out, which can move the gradients at and beside Sb. In our tests it moved some heavy elements' by next to nothing, and Bi's in Bi₂Se₃ by over half."], "caution": "Some of these results are doubtful; see the notes after them.", "values": {"sites": {"Ba": {"Vzz_1e21_V_per_m2": 3.56, "asymmetry": 0.34, "isotope": "137Ba", "quadrupole_coupling_size_MHz": 20.3, "highest_NQR_line_MHz": 10.3}, "Ca": {"Vzz_1e21_V_per_m2": -0.49, "asymmetry": 0.0, "isotope": "43Ca", "quadrupole_coupling_size_MHz": 0.486, "highest_NQR_line_MHz": 0.104}, "Ag1": {"Vzz_1e21_V_per_m2": -0.81, "asymmetry": 0.0}, "Ag2": {"Vzz_1e21_V_per_m2": -3.57, "asymmetry": 0.14}, "Sb1": {"Vzz_1e21_V_per_m2": -31.4, "asymmetry": 0.0, "Vzz_axis": "along c", "isotope": "121Sb", "quadrupole_coupling_size_MHz": 413, "highest_NQR_line_MHz": 124}, "Sb2": {"Vzz_1e21_V_per_m2": -32.1, "asymmetry": 0.0, "Vzz_axis": "along c", "isotope": "121Sb", "quadrupole_coupling_size_MHz": 421, "highest_NQR_line_MHz": 126}, "Sb3": {"Vzz_1e21_V_per_m2": -20.7, "asymmetry": 0.16, "Vzz_axis": "at right angles to c", "isotope": "121Sb", "quadrupole_coupling_size_MHz": 272, "highest_NQR_line_MHz": 81.1}}}, "structure": {"cell": {"a": 4.884, "c": 12.038}, "sites": [["Ba", "2g", 0, 0.5, 0.2672], ["Ca", "1a", 0, 0, 0], ["Ag", "1b", 0.5, 0.5, 0], ["Ag", "2g", 0, 0.5, 0.6239], ["Sb", "1c", 0.5, 0.5, 0.5], ["Sb", "1d", 0, 0, 0.5], ["Sb", "2g", 0, 0.5, 0.8524]], "relaxed_in": "r²SCAN+rVV10", "starting_structure": "a calculated one from the Alexandria database"}, "ground_state": {"method": "r²SCAN+rVV10", "program": "dft", "energy_above_hull_meV_per_atom": 47, "magnetic_order": "none"}, "notes_on_the_results": {"notes": ["By Löwdin's projections, Sb1's p orbital along the axis of Vzz holds 1.42 electrons, and the two across it 1.10 each on average; Sb2's p orbital along the axis of Vzz holds 1.42 electrons, and the two across it 1.10 each on average; Sb3's p orbital along the axis of Vzz holds 1.45 electrons, and the two across it 1.34 each on average. These counts move charge from anions to cations, so they compare only between sites with like neighbours, and to about 0.03 electron. In our tests such counts followed large changes of a gradient, but not always those of about 10%.", "At Ba, Ca, Ag1 and Ag2, a coarser mesh of k-points may change the gradient by up to a quarter, or by 0.04 × 10²¹ V/m² where it is small."]}, "run_times": {"this_property": ["r²SCAN+rVV10 single point with electric field gradients, 2 runs (10 atoms): 17 s (648 k-points) and 31 s (1,440 k-points) on 16 vCPUs (AMD EPYC).", "r²SCAN+rVV10 single point (10 atoms, 294 k-points): 44 s on 4 vCPUs (AMD EPYC).", "Together these used 16 vCPU-minutes."]}}